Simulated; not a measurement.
{"formula": "GaSe", "space_group": "R3m", "property": "Seebeck coefficient against doping and temperature", "of": {"carriers": "holes"}, "method": {"name": "Boltzmann equation at a constant relaxation time, on HSE06's bands with spin–orbit coupling, as our own script fitted them to its levels and r²SCAN's", "program": "The DFT code and BoltzTraP2 26.3.1", "known_error": "In our only tests with gaps over 1 eV in r²SCAN, on three oxides and TiCoSb, whose gaps reach 2.2 eV, it fell short of all 14 measured coefficients, typically by a third. Our checks add no k-points between the lines that a note describes, so a value can occasionally be off by several times what they show, above all where many bands cross near an edge, as in a supercell."}, "notes": ["Each mass is that of one parabolic band with as many holes and the same conductivity or Seebeck coefficient.", "The values without an axis are for grains of all orientations side by side.", "While one sign of carrier conducts, the coefficient depends on how the relaxation time changes with energy, and not on its length. The second set of values has scattering in proportion to the density of states, which in doped crystals missed measurements by more, nearly always falling short, and sometimes had the wrong sign.", "The highest power factor is sought among the dopings of 10¹⁷ to 10²¹ per cm³ that give the coefficient the carriers' own sign, and leave the Fermi level within 0.5 eV of the gap.", "Doping only moves the Fermi level in the static crystal's bands, which is crude at 10²¹ per cm³. Phonon drag and polarons are left out, and whether the crystal can be so doped or so heated isn't calculated.", "The remaining notes are on the crystal's structure and ground state.", "The gap in r²SCAN+rVV10 is typically 20 to 30% too narrow, by our tests."], "structure": {"cell": {"a": 3.755, "c": 24.095}, "sites": [["Ga", "3a", 0, 0, 0], ["Ga", "3a", 0, 0, 0.1009], ["Se", "3a", 0, 0, 0.2853], ["Se", "3a", 0, 0, 0.4823]], "relaxed_in": "r²SCAN+rVV10", "starting_structure": "a calculated one from the Materials Project"}, "values": {"net_doping_per_cm3": [1e+18, 1e+19, 1e+20, 1e+21], "seebeck_coefficient_microvolt_per_K": {"300 K": [430, 237, 83, 19], "600 K": [521, 325, 146, 39], "900 K": [576, 378, 191, 58]}, "seebeck_coefficient_with_scattering_by_density_of_states_microvolt_per_K": {"300 K": [380, 190, 51, 7], "600 K": [470, 274, 102, 15], "900 K": [523, 326, 143, 24]}, "seebeck_coefficient_by_axis_microvolt_per_K": {"a": {"300 K": [440, 248, 94, 26], "600 K": [540, 344, 164, 52], "900 K": [600, 402, 215, 77]}, "c": {"300 K": [428, 235, 80, 16], "600 K": [517, 320, 141, 33], "900 K": [569, 372, 184, 49]}}, "conductivity_over_relaxation_time_1e18_per_ohm_m_s": {"300 K": [0.076, 0.75, 6.6, 45], "600 K": [0.068, 0.67, 6.2, 45], "900 K": [0.062, 0.62, 5.9, 44]}, "conductivity_over_relaxation_time_by_axis_1e18_per_ohm_m_s": {"a": {"300 K": [0.02, 0.2, 2.0, 22], "600 K": [0.02, 0.2, 2.0, 22], "900 K": [0.021, 0.21, 2.1, 22]}, "c": {"300 K": [0.19, 1.8, 16, 92], "600 K": [0.16, 1.6, 15, 91], "900 K": [0.15, 1.4, 13, 88]}}, "undoped_seebeck_coefficient_microvolt_per_K": {"900 K": -154}, "undoped_seebeck_coefficient_with_scattering_by_density_of_states_microvolt_per_K": {"900 K": 181}, "undoped_seebeck_coefficient_by_axis_microvolt_per_K": {"a": {"900 K": -810}, "c": {"900 K": 526}}, "undoped_conductivity_over_relaxation_time_1e18_per_ohm_m_s": {"900 K": 0.0001}, "undoped_conductivity_over_relaxation_time_by_axis_1e18_per_ohm_m_s": {"a": {"900 K": 7.9e-05}, "c": {"900 K": 0.00015}}, "undoped_carriers_of_each_sign_per_cm3": {"900 K": 760000000000000.0}, "fermi_level_below_the_valence_band_top_eV": {"300 K": [-0.06, 0.0, 0.11, 0.48], "600 K": [-0.19, -0.06, 0.09, 0.47], "900 K": [-0.33, -0.15, 0.06, 0.47]}, "conductivity_mass_in_electron_masses": {"300 K": [0.37, 0.38, 0.43, 0.62], "600 K": [0.41, 0.42, 0.45, 0.63], "900 K": [0.45, 0.46, 0.48, 0.64]}, "seebeck_mass_in_electron_masses": {"300 K": [0.61, 0.61, 0.62, 0.64], "600 K": [0.62, 0.62, 0.63, 0.65], "900 K": [0.63, 0.63, 0.64, 0.65]}, "highest_power_factor_over_relaxation_time_1e10_W_per_m_K2_s": {"300 K": 5.2, "600 K": 13, "900 K": 23}, "doping_at_that_power_factor_per_cm3": {"300 K": 4e+19, "600 K": 1e+20, "900 K": 2e+20}, "seebeck_coefficient_at_that_power_factor_microvolt_per_K": {"300 K": 141, "600 K": 143, "900 K": 147}, "gap_of_these_bands_eV": 1.82}, "ground_state": {"method": "r²SCAN+rVV10", "program": "dft", "energy_above_hull_meV_per_atom": 0, "magnetic_order": "none"}, "notes_on_the_results": {"notes": ["The bands are r²SCAN's, corrected by a fit to HSE06's own levels at 58 k-points. Near the edges the fit misses a point that is left out of it by about 1 meV, on average.", "The bands have a gap of 1.82 eV, against a gap of 1.44 eV in r²SCAN with spin–orbit coupling.", "Within 0.3 eV of their top, the valence bands have maxima at the zone-boundary point k = (0, 0, 1.5) (one valley). Here k is in the reciprocal axes of the conventional cell. Valleys with a barrier of under 15 meV between them count as one. Where two bands cross, the interpolation can make the crossing look like a valley.", "The sums count the calculated bands' states within 1.2 eV of the band edges, with BoltzTraP2's limit on the Fermi function's argument (fd._FD_XMAX) set to 60. For the second set, our script finds the mean squared velocity at each energy in bins of 0.005 meV, on up to eight randomly shifted k-meshes.", "BoltzTraP2 interpolated the bands from 1,012 k-points that symmetry leaves distinct, and misses further points near the edges by about 1 meV. The crystal's lattice planes lie up to 8.0 Å apart, so each k-point near a band edge was put on a line of 16 across the zone, at right angles to those planes. As a check, the sums were repeated with lines of half as many, and with a Fourier series that is smoother from one line to the next, each time with other random shifts. That changes the given tables of Seebeck coefficients and conductivities by 1% or less, with a coefficient's size taken as at least 86 μV/K and at most 500.", "The undoped values hang on the gap, and the coefficient above all on the assumption that electrons and holes have the same relaxation time. At 900 K the two sets disagree even in its sign, so the bands alone don't settle it. At 900 K they hold only for a perfect crystal, since a real one's defects can outnumber so few carriers. At 300 and 600 K so few carriers cross the gap that they aren't given."]}, "run_times": {"this_property": ["r²SCAN single point, 2 runs (4 atoms): 2 s (100 k-points) and 12 s (400 k-points) on 4 vCPUs.", "r²SCAN single point with band energies, 3 runs (4 atoms, 100 k-points): from 3 s (bands at 12 k-points) to 10 s (bands at 25 k-points) on 4 vCPUs, summing to 19 s.", "r²SCAN+SOC single point with band energies, 4 runs (4 atoms, 100 k-points): from 17 s (bands at 7 k-points) to 34 s (bands at 50 k-points) on 4 vCPUs, summing to 1.8 min.", "r²SCAN+SOC single point with band energies, 5 runs (4 atoms, 100 k-points): from 13 s (bands at 174 k-points) to 51 s (bands at 230 k-points) on 16 vCPUs, summing to 3.1 min.", "Gaussian-process model of a hybrid's correction to the bands, 3 runs: 1 to 3 s each on 4 vCPUs (AMD EPYC), summing to 5 s.", "HSE06+SOC single point with band energies, 2 runs (4 atoms, 64 k-points, light settings): 4.0 min (bands at 20 k-points) and 6.6 min (bands at 28 k-points) on 16 vCPUs (AMD EPYC).", "BoltzTraP2, band interpolation and Boltzmann transport, 3 runs (4 atoms, 6 bands): from 38 s to 76 s (both of those: 1,012 irreducible k-points) on 4 vCPUs (AMD EPYC), summing to 2.8 min.", "BoltzTraP2, band interpolation and search for valleys (4 atoms, 6 bands, 328 irreducible k-points): 27 s on 4 vCPUs (AMD EPYC).", "Together these used 4.0 vCPU-hours."]}}